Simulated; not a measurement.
{"material": "V₅Si₃ on diamond(111)", "family": "contacts to diamond", "design": {"semiconductor": "diamond", "face": "(111)", "contact": "V5Si3", "termination": null}, "name": "V₅Si₃ on diamond(111)", "semiconductor": "diamond", "semiconductor_face": "(111)", "contact": "V5Si3", "contact_structure": "relaxed from COD 1539602", "contact_space_group": "I4/mcm", "spin": "none, so any magnetic order is left out", "terminating_element": null, "segregated_element": null, "method": "Periodic cells of alternating semiconductor and contact, each with two interfaces and its own orientation of the contact, which takes the strain. The learned potential PET-MAD chose each cell's endings and arrangement. Our DFT code then relaxed all but the semiconductor's middle in r²SCAN (PAW, 480 eV). A barrier joins r²SCAN's Fermi level to the bulk's HSE06 band edges through the electrostatic potential in that middle, with spin–orbit coupling in the valence edge. It and the interface energy are means of the cell's two interfaces. The interface energy is against the bulk semiconductor and the strained contact, whose strain energy is the learned potential's, at the chemical potentials given, which are in the middle of any range that is left free, and against the pure element for any added atoms. That with no reservoir has each cell at the potentials that favour it least, of those that the two crystals allow. A relaxation has settled once its forces are under 0.12 eV/Å and the next step promises under 0.03 eV, or once they are under 0.35 eV/Å and two steps have gained under 0.03 eV.", "check_against_measurements": {"summary": "This method failed its comparison with measurements on such contacts. Against published hole barriers of 38 contacts on bare or terminated diamond, it was 0.62 eV off (root mean square), and 0.31 eV too high on average. The difference between two contacts or terminations was 0.66 eV off, which ties with the 0.67 eV of predicting none. Compounds and interface energies are unchecked. That comparison came before terminated faces were made to keep their order, and a rerun of most of those cases was no better. The calculated gap is 5.30 eV, against a measured 5.47 (as quoted by Baumann and Nemanich, Journal of Applied Physics 83, 2072, 1998). So these values are this method's, and aren't known to be a real contact's.", "properties": {}}, "notes": ["with one cell, the barrier is that of the arrangement found, and another search could give a different one", "every interface is clean and at 0 K; the search lets the outer 3 to 4 Å of each crystal mix, which for a reactive metal can take up most or all of the contact, as that may be only 11 Å thick", "the search is short and can miss the lowest arrangement, and the barriers have no image lowering or band bending", "the k-mesh is shifted to leave out the zone's centre, so states at a band's very edge aren't sampled; a negative barrier means that the Fermi level lies in the band, and its size is rough", "VASP supplied the band edges' small steps from the k-mesh to the true extrema, and the spin–orbit shift"], "electron_barrier_eV": 3.72, "hole_barrier_eV": 1.58, "hse06_band_gap_eV": 5.3, "interface_energy_J_per_m2": 3.52, "interface_energy_with_no_reservoir_J_per_m2": 3.52, "values_are": "means over the cells", "cells_without_a_result": 0, "barrier_standard_error_eV": 0.14, "barrier_standard_error_is": "from the 0.14 eV by which such a contact's cells usually scatter", "chemical_potentials_against_the_elements_eV": {"C": 0.0, "V": -0.5, "Si": -0.83}, "cells": [{"contact_face": "(101)", "contact_strains_percent": [-3.8, -6.7], "area_angstrom2": 43.9, "formula": "C160Si18V30", "electron_barrier_eV": 3.72, "hole_barrier_eV": 1.58, "interface_energy_J_per_m2": 3.52, "k_mesh": [4, 4, 1], "largest_force_eV_per_angstrom": 0.213, "relaxation_settled": true, "thickest_mixed_layer_angstrom": 0.0, "contact_atoms": 48, "contact_atoms_over_3.6_angstrom_from_the_semiconductors": 32, "structure_from_the_learned_potential": {"lattice_angstrom": [[-1.259, 6.541, 0.0], [-6.294, -2.18, 0.0], [-2.06, -0.627, 34.275]], "species": ["V", "Si", "V", "V", "Si", "V", "V", "Si", "Si", "Si", "V", "V", "V", "V", "C", "C", "C", "C", "C", "C", "C", "C", "C", "C", "C", "C", "C", "C", "C", "C", "C", "C", "C", "C", "C", "C", "C", "C", "C", "C", "C", "C", "C", "C", "C", "C", "C", "C", "C", "C", "C", "C", "C", "C", "C", "C", "C", "C", "C", "C", "C", "C", "C", "C", "C", "C", "C", "C", "C", "C", "C", "C", "C", "C", "C", "C", "C", "C", "C", "C", "C", "C", "C", "C", "C", "C", "C", "C", "C", "C", "C", "C", "C", "C", "C", "C", "C", "C", "C", "C", "C", "C", "C", "C", "C", "C", "C", "C", "C", "C", "C", "C", "C", "C", "C", "C", "C", "C", "C", "C", "C", "C", "C", "C", "C", "C", "C", "C", "C", "C", "C", "C", "C", "C", "C", "C", "C", "C", "C", "C", "C", "C", "C", "C", "C", "C", "C", "C", "C", "C", "C", "C", "C", "C", "C", "C", "C", "C", "C", "C", "C", "C", "C", "C", "C", "C", "C", "C", "C", "C", "C", "C", "C", "C", "V", "V", "V", "V", "Si", "Si", "Si", "V", "V", "Si", "V", "V", "Si", "V", "Si", "V", "V", "Si", "V", "Si", "V", "V", "Si", "V", "V", "Si", "V", "Si", "V", "V", "Si", "V", "V", "Si"], "cartesian_positions_angstrom": [[-3.272, -0.382, -14.971], [-2.722, 1.926, -14.838], [-6.434, 4.123, -14.786], [-0.999, 3.622, -14.697], [-5.503, -0.096, -14.307], [-3.74, 3.937, -14.174], [-1.096, 0.729, -13.524], [-5.489, 2.565, -13.282], [-2.294, 2.779, -12.603], [-3.726, 5.59, -12.398], [-3.818, 0.972, -12.369], [-4.849, -1.562, -12.308], [-1.373, 5.036, -12.234], [-6.338, 0.666, -12.112], [-7.539, 4.354, -10.564], [-5.02, 0.0, -10.54], [-3.758, 2.174, -10.546], [-2.533, 0.003, -10.531], [-5.043, 4.361, -10.529], [-6.321, 2.168, -10.515], [-2.523, 4.376, -10.497], [-1.249, 2.187, -10.493], [-5.037, 2.899, -10.096], [-1.256, 0.725, -10.086], [-3.768, 0.733, -10.05], [-5.028, -1.464, -10.05], [-1.267, 5.088, -10.027], [-2.516, 2.909, -10.03], [-3.792, 5.084, -10.014], [-6.299, 0.721, -10.003], [-5.033, 2.893, -8.49], [-1.26, 0.729, -8.486], [-3.769, 0.725, -8.465], [-2.516, 2.914, -8.471], [-1.269, 5.093, -8.463], [-5.049, -1.466, -8.464], [-3.786, 5.087, -8.457], [-6.288, 0.73, -8.458], [-2.516, 1.459, -7.965], [-6.293, 3.62, -7.968], [-5.026, 1.45, -7.956], [-3.789, -0.729, -7.964], [-2.527, 5.822, -7.964], [-3.781, 3.626, -7.963], [-1.257, 3.637, -7.958], [-6.298, -0.726, -7.963], [-2.517, 1.457, -6.419], [-1.256, 3.636, -6.42], [-2.524, 5.821, -6.422], [-3.77, 3.639, -6.422], [-6.288, 3.635, -6.416], [-3.777, -0.729, -6.42], [-5.028, 1.452, -6.412], [-6.292, -0.733, -6.418], [-0.001, -0.004, -5.903], [-2.513, 4.368, -5.901], [-6.29, 2.179, -5.904], [-2.522, 0.005, -5.904], [-1.256, 2.181, -5.905], [-5.032, -0.005, -5.906], [-3.774, 2.188, -5.911], [-5.027, 4.36, -5.906], [-7.557, 4.364, -4.364], [-6.292, 2.178, -4.363], [-2.521, 4.362, -4.362], [-3.78, 2.177, -4.37], [-5.03, -0.0, -4.368], [-2.521, -0.0, -4.367], [-1.26, 2.182, -4.364], [-5.036, 4.361, -4.367], [-5.036, -1.453, -3.85], [-6.289, 0.721, -3.85], [-3.779, 5.09, -3.85], [-3.776, 0.725, -3.851], [-5.035, 2.909, -3.847], [-1.26, 5.09, -3.85], [-1.265, 0.728, -3.851], [-2.522, 2.908, -3.852], [-5.036, -1.454, -2.313], [-6.294, 0.727, -2.313], [-3.777, 5.088, -2.313], [-3.777, 0.727, -2.313], [-5.036, 2.907, -2.313], [-1.259, 5.088, -2.313], [-1.259, 0.727, -2.313], [-2.518, 2.907, -2.313], [-3.777, -0.727, -1.799], [-5.036, 1.454, -1.799], [-2.518, 5.814, -1.799], [-2.518, 1.454, -1.799], [-3.777, 3.634, -1.799], [-6.294, 3.634, -1.799], [-6.294, -0.727, -1.799], [-1.259, 3.634, -1.799], [-3.777, -0.727, -0.257], [-5.036, 1.454, -0.257], [-2.518, 5.814, -0.257], [-2.518, 1.454, -0.257], [-3.777, 3.634, -0.257], [-6.294, 3.634, -0.257], [-6.294, -0.727, -0.257], [-1.259, 3.634, -0.257], [-2.518, 0.0, 0.257], [-3.777, 2.18, 0.257], [-6.294, -2.18, 0.257], [-1.259, 2.18, 0.257], [-2.518, 4.361, 0.257], [-5.036, 4.361, 0.257], [-5.036, 0.0, 0.257], [-6.294, 2.18, 0.257], [-2.518, 0.0, 1.799], [-3.777, 2.18, 1.799], [-6.294, -2.18, 1.799], [-1.259, 2.18, 1.799], [-2.518, 4.361, 1.799], [-5.036, 4.361, 1.799], [-5.036, 0.0, 1.799], [-6.294, 2.18, 1.799], [-1.259, 0.727, 2.313], [-2.518, 2.907, 2.313], [-5.036, -1.454, 2.313], [-6.294, 0.727, 2.313], [-1.259, 5.088, 2.313], [-3.777, 5.088, 2.313], [-3.777, 0.727, 2.313], [-5.036, 2.907, 2.313], [-1.255, 0.728, 3.852], [-2.524, 2.906, 3.852], [-5.042, -1.457, 3.848], [-6.296, 0.72, 3.849], [-1.253, 5.089, 3.853], [-3.778, 5.085, 3.848], [-3.772, 0.725, 3.848], [-5.03, 2.902, 3.852], [-2.52, 5.813, 4.358], [-6.284, 3.633, 4.366], [-3.78, 3.636, 4.364], [-2.515, 1.451, 4.356], [-3.781, -0.732, 4.359], [-1.261, 3.631, 4.362], [-6.294, -0.728, 4.365], [-5.032, 1.445, 4.355], [-2.515, 5.812, 5.899], [-2.518, 1.457, 5.902], [-6.294, 3.63, 5.906], [-1.257, 3.628, 5.908], [-6.296, -0.73, 5.912], [-3.783, -0.741, 5.907], [-3.783, 3.632, 5.912], [-5.04, 1.445, 5.9], [-2.522, -0.003, 6.392], [-6.289, 2.173, 6.411], [-2.523, 4.356, 6.401], [-3.778, 2.176, 6.409], [-5.037, -0.01, 6.413], [-7.55, 4.355, 6.416], [-1.262, 2.178, 6.429], [-5.041, 4.352, 6.431], [-2.515, -0.004, 7.944], [-6.283, 2.177, 7.959], [-1.264, 6.526, 7.965], [-2.515, 4.359, 7.971], [-5.041, -0.01, 7.996], [-3.787, 2.19, 7.996], [-1.269, 2.172, 8.026], [-5.038, 4.36, 8.025], [-1.27, 0.709, 8.43], [-1.254, 5.063, 8.446], [-3.759, 5.092, 8.458], [-6.284, 0.713, 8.467], [-5.032, 2.902, 8.469], [-3.79, 0.724, 8.481], [-5.056, -1.454, 8.484], [-2.534, 2.912, 8.503], [-2.472, 0.056, 10.056], [-2.404, 4.408, 10.178], [-3.962, 2.288, 10.254], [-4.987, -0.25, 10.314], [-6.344, 1.668, 10.333], [-0.224, 0.133, 10.546], [-4.58, 4.696, 11.227], [-1.423, 2.184, 11.487], [-6.335, 3.32, 12.114], [-3.309, 0.816, 12.254], [-2.776, 5.819, 12.639], [-3.633, 3.14, 12.732], [-6.088, -1.208, 12.786], [-5.544, 1.1, 12.909], [-1.439, 3.999, 13.363], [-3.837, -1.134, 13.674], [-1.685, 1.722, 14.184], [-5.346, 3.125, 14.488], [-1.255, 6.044, 14.881], [-5.716, -0.346, 15.005], [-3.163, 3.982, 14.993], [-3.984, 1.321, 15.153], [-2.255, -0.227, 15.53], [-6.778, 1.652, 15.817], [-5.353, 4.983, 16.406], [-2.327, 2.5, 16.695], [-0.594, 0.955, 17.065], [-5.152, 0.441, 17.214], [-2.677, 4.83, 17.229], [-4.586, 2.772, 17.346], [-6.789, 3.508, 17.727], [-2.891, 0.549, 18.04], [-7.032, 1.226, 18.543], [-4.394, 4.82, 18.87]]}, "structure_relaxed_in_r2scan": {"lattice_angstrom": [[-1.259, 6.541, 0.0], [-6.294, -2.18, 0.0], [-1.949, -0.626, 34.263]], "species": ["V", "Si", "V", "V", "Si", "V", "V", "Si", "Si", "Si", "V", "V", "V", "V", "C", "C", "C", "C", "C", "C", "C", "C", "C", "C", "C", "C", "C", "C", "C", "C", "C", "C", "C", "C", "C", "C", "C", "C", "C", "C", "C", "C", "C", "C", "C", "C", "C", "C", "C", "C", "C", "C", "C", "C", "C", "C", "C", "C", "C", "C", "C", "C", "C", "C", "C", "C", "C", "C", "C", "C", "C", "C", "C", "C", "C", "C", "C", "C", "C", "C", "C", "C", "C", "C", "C", "C", "C", "C", "C", "C", "C", "C", "C", "C", "C", "C", "C", "C", "C", "C", "C", "C", "C", "C", "C", "C", "C", "C", "C", "C", "C", "C", "C", "C", "C", "C", "C", "C", "C", "C", "C", "C", "C", "C", "C", "C", "C", "C", "C", "C", "C", "C", "C", "C", "C", "C", "C", "C", "C", "C", "C", "C", "C", "C", "C", "C", "C", "C", "C", "C", "C", "C", "C", "C", "C", "C", "C", "C", "C", "C", "C", "C", "C", "C", "C", "C", "C", "C", "C", "C", "C", "C", "C", "C", "V", "V", "V", "V", "Si", "Si", "Si", "V", "V", "Si", "V", "V", "Si", "V", "Si", "V", "V", "Si", "V", "Si", "V", "V", "Si", "V", "V", "Si", "V", "Si", "V", "V", "Si", "V", "V", "Si"], "cartesian_positions_angstrom": [[-3.312, -0.38, -14.956], [-2.762, 1.945, -14.813], [-6.487, 4.114, -14.79], [-1.032, 3.626, -14.767], [-5.558, -0.105, -14.313], [-3.795, 3.953, -14.221], [-1.132, 0.777, -13.479], [-5.53, 2.573, -13.284], [-2.344, 2.842, -12.61], [-3.772, 5.591, -12.445], [-3.845, 1.005, -12.398], [-4.87, -1.529, -12.342], [-1.405, 5.032, -12.285], [-6.37, 0.667, -12.126], [-7.542, 4.357, -10.573], [-5.023, 0.003, -10.56], [-3.758, 2.175, -10.548], [-2.527, 0.004, -10.532], [-5.039, 4.37, -10.539], [-6.314, 2.175, -10.526], [-2.517, 4.373, -10.502], [-1.258, 2.184, -10.486], [-5.036, 2.907, -10.103], [-1.252, 0.725, -10.091], [-3.769, 0.736, -10.033], [-5.026, -1.462, -10.046], [-1.262, 5.092, -10.028], [-2.516, 2.911, -10.031], [-3.783, 5.087, -10.025], [-6.305, 0.728, -10.009], [-5.029, 2.906, -8.496], [-1.262, 0.719, -8.491], [-3.774, 0.725, -8.469], [-2.522, 2.911, -8.471], [-1.253, 5.091, -8.462], [-5.041, -1.45, -8.475], [-3.781, 5.093, -8.471], [-6.286, 0.727, -8.458], [-2.515, 1.456, -7.972], [-6.286, 3.634, -7.977], [-5.029, 1.457, -7.97], [-3.781, -0.726, -7.964], [-2.517, 5.814, -7.97], [-3.78, 3.638, -7.969], [-1.259, 3.634, -7.964], [-6.3, -0.731, -7.972], [-2.515, 1.452, -6.424], [-1.258, 3.636, -6.419], [-2.515, 5.818, -6.424], [-3.78, 3.63, -6.423], [-6.291, 3.632, -6.426], [-3.779, -0.726, -6.42], [-5.033, 1.454, -6.423], [-6.296, -0.726, -6.423], [0.005, 0.001, -5.914], [-2.52, 4.362, -5.914], [-6.291, 2.18, -5.91], [-2.517, -0.0, -5.911], [-1.258, 2.182, -5.909], [-5.036, 0.0, -5.907], [-3.775, 2.178, -5.907], [-5.036, 4.361, -5.912], [-7.554, 4.359, -4.371], [-6.296, 2.183, -4.367], [-2.524, 4.364, -4.371], [-3.771, 2.18, -4.364], [-5.034, -0.002, -4.364], [-2.516, -0.0, -4.369], [-1.258, 2.182, -4.366], [-5.038, 4.356, -4.37], [-5.037, -1.457, -3.854], [-6.292, 0.728, -3.855], [-3.783, 5.088, -3.855], [-3.774, 0.725, -3.854], [-5.034, 2.904, -3.854], [-1.263, 5.087, -3.855], [-1.258, 0.727, -3.855], [-2.514, 2.912, -3.854], [-5.036, -1.454, -2.313], [-6.294, 0.727, -2.313], [-3.777, 5.088, -2.313], [-3.777, 0.727, -2.313], [-5.036, 2.907, -2.313], [-1.259, 5.088, -2.313], [-1.259, 0.727, -2.313], [-2.518, 2.907, -2.313], [-3.777, -0.727, -1.799], [-5.036, 1.454, -1.799], [-2.518, 5.814, -1.799], [-2.518, 1.454, -1.799], [-3.777, 3.634, -1.799], [-6.294, 3.634, -1.799], [-6.294, -0.727, -1.799], [-1.259, 3.634, -1.799], [-3.777, -0.727, -0.257], [-5.036, 1.454, -0.257], [-2.518, 5.814, -0.257], [-2.518, 1.454, -0.257], [-3.777, 3.634, -0.257], [-6.294, 3.634, -0.257], [-6.294, -0.727, -0.257], [-1.259, 3.634, -0.257], [-2.518, 0.0, 0.257], [-3.777, 2.18, 0.257], [-6.294, -2.18, 0.257], [-1.259, 2.18, 0.257], [-2.518, 4.361, 0.257], [-5.036, 4.361, 0.257], [-5.036, 0.0, 0.257], [-6.294, 2.18, 0.257], [-2.518, 0.0, 1.799], [-3.777, 2.18, 1.799], [-6.294, -2.18, 1.799], [-1.259, 2.18, 1.799], [-2.518, 4.361, 1.799], [-5.036, 4.361, 1.799], [-5.036, 0.0, 1.799], [-6.294, 2.18, 1.799], [-1.259, 0.727, 2.313], [-2.518, 2.907, 2.313], [-5.036, -1.454, 2.313], [-6.294, 0.727, 2.313], [-1.259, 5.088, 2.313], [-3.777, 5.088, 2.313], [-3.777, 0.727, 2.313], [-5.036, 2.907, 2.313], [-1.258, 0.727, 3.856], [-2.518, 2.908, 3.856], [-5.038, -1.454, 3.855], [-6.296, 0.727, 3.855], [-1.258, 5.088, 3.856], [-3.779, 5.087, 3.854], [-3.776, 0.726, 3.855], [-5.034, 2.907, 3.854], [-2.52, 5.813, 4.364], [-6.291, 3.634, 4.368], [-3.778, 3.634, 4.37], [-2.516, 1.455, 4.367], [-3.779, -0.729, 4.366], [-1.26, 3.634, 4.367], [-6.295, -0.724, 4.371], [-5.034, 1.453, 4.365], [-2.516, 5.813, 5.909], [-2.516, 1.455, 5.917], [-6.291, 3.632, 5.915], [-1.258, 3.634, 5.913], [-6.299, -0.726, 5.919], [-3.781, -0.73, 5.914], [-3.784, 3.634, 5.922], [-5.033, 1.453, 5.908], [-2.524, -0.002, 6.403], [-6.291, 2.176, 6.416], [-2.521, 4.357, 6.408], [-3.774, 2.175, 6.42], [-5.035, 0.002, 6.413], [-7.55, 4.358, 6.416], [-1.261, 2.188, 6.436], [-5.04, 4.363, 6.442], [-2.509, -0.001, 7.954], [-6.285, 2.181, 7.968], [-1.26, 6.535, 7.975], [-2.515, 4.358, 7.973], [-5.043, -0.008, 7.976], [-3.786, 2.19, 7.991], [-1.267, 2.181, 8.036], [-5.039, 4.362, 8.048], [-1.26, 0.722, 8.43], [-1.257, 5.074, 8.446], [-3.76, 5.092, 8.47], [-6.287, 0.723, 8.476], [-5.032, 2.899, 8.484], [-3.79, 0.725, 8.503], [-5.057, -1.446, 8.492], [-2.53, 2.913, 8.516], [-2.447, 0.058, 10.071], [-2.374, 4.415, 10.23], [-3.942, 2.256, 10.287], [-4.968, -0.281, 10.347], [-6.301, 1.676, 10.385], [-0.18, 0.068, 10.555], [-4.545, 4.69, 11.227], [-1.388, 2.136, 11.428], [-6.284, 3.311, 12.163], [-3.258, 0.832, 12.259], [-2.751, 5.819, 12.71], [-3.59, 3.153, 12.737], [-6.058, -1.222, 12.761], [-5.506, 1.104, 12.899], [-1.403, 3.985, 13.368], [-3.804, -1.125, 13.67], [-1.637, 1.716, 14.193], [-5.292, 3.137, 14.512], [-1.202, 6.036, 14.926], [-5.682, -0.353, 15.001], [-3.121, 3.994, 14.997], [-3.934, 1.311, 15.09], [-2.199, -0.213, 15.543], [-6.728, 1.637, 15.819], [-5.302, 5.003, 16.391], [-2.278, 2.493, 16.667], [-0.543, 0.97, 17.12], [-5.087, 0.452, 17.208], [-2.615, 4.827, 17.212], [-4.533, 2.785, 17.287], [-6.74, 3.502, 17.694], [-2.839, 0.563, 18.017], [-6.965, 1.225, 18.537], [-4.328, 4.837, 18.848]]}}], "run_times": ["structure search with the learned potential PET-MAD (208 atoms): 1,307 s on 16 vCPUs (AMD EPYC).", "r²SCAN relaxation in our DFT code (208 atoms): 183 s on 16 vCPUs (AMD EPYC).", "r²SCAN single point in our DFT code (208 atoms): 474 s on 16 vCPUs (AMD EPYC)."]}